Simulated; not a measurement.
{"formula": "Cu3Cr4Ti2Se12", "space_group": "C2/c", "property": "band gap", "method": {"name": "HSE06, without phonons or spin–orbit coupling", "program": "dft", "known_error": "In our tests HSE06 left no gap in two magnets that are measured to have one of about 1 eV or more."}, "notes": ["The calculation keeps the crystal's symmetry, so it could miss a gap that needs orbitals or charges to order, or atoms to pair.", "The remaining notes are on the crystal's structure and ground state.", "Without a U, r²SCAN can turn an insulating sulfide or selenide with moments into a metal, as r²SCAN did GaV₄S₈ in our tests, though most such metals had no gap in HSE06 either.", "r²SCAN can give a metal moments that are too large, or that the real one lacks, and can choose the wrong order."], "values": {"band_gap_eV": 0.0}, "structure": {"cell": {"a": 10.449, "b": 10.437, "c": 16.42, "beta": 107.54}, "sites": [["Cu", "4e", 0, 0.8686, 0.25], ["Cu", "8f", 0.1641, 0.3784, 0.5808], ["Cr", "4a", 0, 0, 0], ["Cr", "4c", 0.25, 0.25, 0], ["Cr", "8f", 0.1671, 0.496, 0.3332], ["Ti", "8f", 0.0842, 0.246, 0.166], ["Se", "8f", 0.0084, 0.2432, 0.0033], ["Se", "8f", 0.0779, 0.4909, 0.1707], ["Se", "8f", 0.0874, 0.0012, 0.1622], ["Se", "8f", 0.1609, 0.2515, 0.3305], ["Se", "8f", 0.174, 0.2605, 0.8379], ["Se", "8f", 0.2446, 0.008, 0.0059]], "relaxed_in": "r²SCAN", "starting_structure": "a calculated one from the Materials Project"}, "ground_state": {"method": "r²SCAN", "program": "dft", "energy_above_hull_meV_per_atom": 0, "band_gap_eV": 0.0, "magnetic_order": "ferromagnetic"}, "notes_on_the_results": {"notes": ["Neither spin has a gap at the Fermi level in HSE06."]}, "run_times": {"this_property": ["HSE06 single point with band energies, 2 runs (42 atoms, 9 k-points, bands at 3 k-points, spin-polarised): 3.0 to 3.2 min each on 32 vCPUs (Intel Xeon).", "PBEsol+U single point, 6 runs (42 atoms, 4 k-points, spin-polarised): 36 to 48 s each on 4 vCPUs (Intel Xeon), summing to 4.3 min.", "PBEsol+U search for the lowest filling of the orbitals (42 atoms, 4 k-points, spin-polarised, light settings): 6.9 min on 4 vCPUs (Intel Xeon).", "Together these used 4.1 vCPU-hours."]}}